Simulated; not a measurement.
{"formula": "Cu2Cr3SbS8", "space_group": "R-3m", "property": "Bader charges", "method": {"name": "r²SCAN, with Bader's analysis of the density", "program": "our DFT code", "known_error": "In our tests on over 100 crystals, our DFT code's and VASP's mean charges of an element differed by 0.01 e in the median, and by about 0.3 e at most, in perchlorates, where our DFT code's match a calculation with all the electrons."}, "notes": ["Sites are numbered by element in the order of the structure's list, and are given only where an element's atoms differ by 0.05 e or more.", "A Bader charge is not an oxidation state: in a salt it's usually smaller, and in an alloy it also counts how the atoms share the space.", "Our own script averages the atoms' charges, and gives any maximum of the density on a bond between two like atoms of a non-metal or metalloid to those atoms.", "Electrons between the atoms, as in an electride, count as an atom's unless the density has a maximum there.", "The values leave out spin–orbit coupling.", "The remaining notes are on the crystal's structure and ground state.", "r²SCAN can give a metal moments that are too large, or that the real one lacks, and can choose the wrong order."], "caution": "The crystal's structure or ground state is in some doubt; see the notes after the results.", "structure": {"cell": {"a": 7.051, "c": 17.534}, "sites": [["Cu", "6c", 0, 0, 0.3702], ["Cr", "9d", 0.5, 0, 0.5], ["Sb", "3a", 0, 0, 0], ["S", "6c", 0, 0, 0.2406], ["S", "18h", 0.162, 0.838, 0.0898]], "relaxed_in": "r²SCAN", "starting_structure": "a calculated one from the Materials Project"}, "values": {"mean_charges_e": {"Cu": 0.6, "Cr": 1.41, "Sb": 1.67, "S": -0.89}, "charges_of_unlike_sites_e": {"S1": -0.95, "S2": -0.87}, "mean_basin_volumes_Å3": {"Cu": 13.9, "Cr": 9.6, "Sb": 15.2, "S": 22.5}}, "ground_state": {"method": "r²SCAN", "program": "our DFT code", "energy_above_hull_meV_per_atom": 0, "magnetic_order": "antiferromagnetic"}, "notes_on_the_results": {"notes": ["The remaining notes are on the crystal's structure and ground state.", "The ground state's bands, in r²SCAN, touch or overlap only slightly, and that functional can close a real gap."]}, "run_times": {"this_property": ["Our DFT code, r²SCAN single point with Bader charges (28 atoms, 196 k-points, spin-polarised): 52 s on 16 vCPUs (AMD EPYC)."]}}